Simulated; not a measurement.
{"formula": "Ce2AlVO6", "space_group": "P2_1/c", "property": "magnetic ground state among collinear orders", "method": {"name": "r²SCAN+U (U = 1 eV on Ce and 1 eV on V)", "program": "dft", "known_error": "On oxides and halides with a U in our tests, it told rightly whether a magnet has a net moment or is an antiferromagnet in 158 of 184, missed measured ordered moments by 0.3 μB on average, and gave an order to 10 of 11 that really have none."}, "notes": ["The moments are spins alone, and a site's is that within a sphere whose radius is about 0.4 of its atom's shortest bond.", "The electrons with a U may settle in several states, and this is the lowest that a search found in this cell. The moment on Ce is the spin alone, without the orbital moment, which opposes the spin and is usually larger.", "In our tests on oxides, the gap in r²SCAN with a U missed measured ones by 0.5 eV on average, and was about as often too wide as too narrow."], "caution": "Some of these results are doubtful; see the notes after them.", "structure": {"cell": {"a": 5.449, "b": 5.483, "c": 9.367, "beta": 125.27}, "sites": [["Ce", "4e", 0.2451, 0.0235, 0.7508], ["Al", "2a", 0, 0, 0], ["V", "2d", 0.5, 0, 0.5], ["O", "4e", 0.1835, 0.2249, 0.4663], ["O", "4e", 0.2301, 0.7111, 0.4628], ["O", "4e", 0.3106, 0.0089, 0.2448]], "relaxed_in": "r²SCAN+U (U = 1 eV on Ce and 1 eV on V)", "starting_structure": "a calculated one from the Alexandria database"}, "values": {"magnetic_order": "ferromagnetic", "kind_of_order_is_decided_in_this_method": false, "net_moment_μB_per_formula_unit": 4.0, "magnetisation_T": 0.41, "site_moments_μB": {"Ce": 0.95, "V": 1.5}, "list_of_orders": [{"order": "parallel spins", "energy_meV_per_magnetic_atom": 0}, {"order": "spins opposed in all of the V–V pairs at 5.43 Å and none of the Ce–Ce pairs at 3.82 Å", "energy_meV_per_magnetic_atom": 0.7}, {"order": "spins opposed in none of the V–V pairs at 5.43 Å and half of the Ce–Ce pairs at 3.82 Å", "energy_meV_per_magnetic_atom": 1.5}, {"order": "Ce opposed to V", "energy_meV_per_magnetic_atom": 4.7}]}, "ground_state": {"method": "r²SCAN+U", "program": "dft", "energy_above_hull_meV_per_atom": 11}, "notes_on_the_results": {"notes": ["By their coarse meshes of k-points, the list's energies can be several meV off.", "The magnetic order is undecided, since the lowest states are too close to rank with confidence. One of them has opposed spins and no net moment, and the values are for another.", "This is the lowest state found from 21 collinear starts. The list's distances and energies, per Ce or V atom, are from rougher runs with fewer k-points, on the structure relaxed from parallel spins. With the two compared states relaxed and with the full k-points, the best other state lies 0.6 meV per Ce or V atom higher. The gap depends on the order: in r²SCAN+U and on the same k-points, another state, with opposed spins and no net moment, has a gap that is 0.17 eV wider. The list leaves out further states, from +1.7 up."]}}